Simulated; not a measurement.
{"formula": "NbB", "space_group": "Cmcm", "property": "the elastic constants, and the bulk, shear and Young's moduli, in a hybrid", "method": {"name": "small strains in a hybrid, starting from the crystal as relaxed in HSEsol", "program": "dft", "run_in": "HSEsol", "as_run": ["The DFT code strained the relaxed crystal in HSEsol. Its stresses are corrected for a coarse k-mesh by runs of r²SCAN. r²SCAN has next to no gap there, so that correction is rough."], "in_general": "The crystal is strained slightly along each independent direction, in the hybrid that relaxed it and its own magnetic order. Each cell's atoms are relaxed on a coarse k-mesh, and r²SCAN's change of stress on a fine one corrects for that, except in a magnetic or correlated insulator, or where a strain nearly closes r²SCAN's gap. The moduli are Hill's means at 0 K. The DFT code relaxes the crystal and each strained cell's atoms, and gives the stresses. Our own scripts combine them and fit the constants."}, "caution": "Some of these results are doubtful; see the notes after them.", "structure": {"cell": {"a": 3.263, "b": 8.66, "c": 3.146}, "sites": [["Nb", "4c", 0, 0.1454, 0.25], ["B", "4c", 0, 0.4408, 0.25]], "relaxed_in": "HSEsol", "starting_structure": "a measured one from the Crystallography Open Database"}, "values": {"bulk_modulus_in_GPa": 296, "shear_modulus_in_GPa": 231, "Young's_modulus_in_GPa": 549}, "notes_on_the_results": {"notes": ["The DFT code strained the relaxed crystal in HSEsol. Its stresses are corrected for a coarse k-mesh by runs of r²SCAN. r²SCAN has next to no gap there, so that correction is rough.", "Elastic constants in GPa (atoms relaxed under strains of about 2%, x along a and y in the plane of a and b): C₁₁ = 546, C₁₂ = 152, C₁₃ = 181, C₂₂ = 600, C₂₃ = 129, C₃₃ = 597, C₄₄ = 217, C₅₅ = 279, C₆₆ = 238.", "A polycrystal, by Hill's mean: bulk modulus 296 GPa, shear modulus 231 GPa, Young's modulus 549 GPa, Poisson's ratio 0.19.", "With 768 k-points on the coarse mesh in place of 600, the bulk and shear moduli are 296 and 230 GPa, and single strains' stiffnesses move by up to 1%.", "Held at the hybrid's lattice and not its own, and with its atoms relaxed, r²SCAN gives a bulk modulus of 305 GPa and a shear modulus of 226 GPa."], "on_the_method": {"caveats": ["With 768 k-points on the coarse mesh in place of 600, the bulk and shear moduli are 296 and 230 GPa, and single strains' stiffnesses move by up to 1%."]}}, "run_times": {"this_calculation": ["r²SCAN relaxation in a fixed cell for the elastic constants, 7 runs (4 atoms, 23×23×23 k-mesh): from 25 s (4 steps) to 98 s (5 steps) on 16 vCPUs, summing to 6.0 min.", "HSEsol relaxation in a fixed cell for the elastic constants, 6 runs (4 atoms, 600 k-points): from 78 s (3 steps) to 2.5 min (4 steps) on 16 vCPUs, summing to 11 min.", "r²SCAN single point for the elastic constants, 12 runs (4 atoms): from 3 s to 12 s (both of those: 768 k-points) on 4 vCPUs, summing to 53 s.", "r²SCAN single point for the elastic constants, 6 runs (4 atoms, 23×23×23 k-mesh): 10 to 19 s each on 16 vCPUs, summing to 87 s.", "HSEsol single point for the elastic constants, 6 runs (4 atoms, 768 k-points): 51 s to 2.8 min each on 16 vCPUs, summing to 10 min.", "Together these used 7.8 vCPU-hours."]}}